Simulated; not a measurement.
{"formula": "IrAs3", "space_group": "Im-3", "property": "point defect", "of": {"defect": "Sn on As's site"}, "method": {"name": "r²SCAN supercell at one k-point, searched from several starting structures in PBEsol, corrected for its size, and set against HSE06's band edges", "program": "VASP 6.6.1, with our DFT code for the band edges and the permittivity, and pydefect 0.10.1 for the correction", "known_error": "Twenty-four acceptors' levels were 0.26 eV from measured ones on average, and mostly too deep; formation energies were 0.5 eV off for Schottky and Frenkel pairs, nearly all in halides, and a like calculation of neutral oxygen vacancies was 0.8 eV off."}, "notes": ["Charges from +1 to −1 were calculated, in a supercell of 64 atoms whose images lie 12.0 Å apart. There, at one mean-value k-point, away from Γ, VASP relaxed eight defect structures with PBEsol, and then, with r²SCAN, the best at each charge that the defect held. A relaxation stops, often at its first step in the second functional, once it is predicted to gain under 4 meV more in the first or 8 meV in the second, and that gain is counted. One that runs out of steps may have up to 50 meV left. The size correction (after Kumagai and Oba) uses a static permittivity of 18.9, from our DFT code's perturbation theory with r²SCAN. That functional gives this crystal a direct gap of only 0.39 eV, so the permittivity is a rough one, from a coarse k-mesh that avoids the points of high symmetry.", "This method can miss carriers that trap themselves on low-spin Co in its oxides, so it may miss one on Ir here, and a shallow level may in truth be deep.", "Only the nearest neighbours are listed, so longer bonds may be left out."], "caution": "The crystal's structure or ground state is in some doubt; see the notes after the results.", "values": {"host_band_gap_eV": 0.75, "stable_charges": [0, -1], "transition_levels": [{"charges": "0/-1", "above_valence_band_eV": 0.0, "below_conduction_band_eV": 0.75, "kind": "shallow acceptor"}], "formation_energy_with_fermi_level_at_valence_band_top_eV": {"0": 0.31, "-1": 0.31}, "formation_energy_with_fermi_level_in_mid_gap_eV": -0.07, "growth_for_these_energies": {"favours_the_defect": "most", "chemical_potentials_from_elements_at_0_K_eV": {"Sn": 0.0, "As": -0.32}, "in_equilibrium_with": ["elemental Sn", "solid IrAs₂ from the Materials Project"]}}, "structure": {"cell": {"a": 8.514}, "sites": [["Ir", "8c", 0.25, 0.25, 0.25], ["As", "24g", 0, 0.1451, 0.3479]], "relaxed_in": "r²SCAN", "starting_structure": "a measured one from the Crystallography Open Database"}, "ground_state": {"method": "r²SCAN", "program": "our DFT code", "energy_above_hull_meV_per_atom": 0, "magnetic_order": "none"}, "notes_on_the_results": {"notes": ["Aligned by the mean electrostatic potential, HSE06's valence-band top lies 0.13 eV below r²SCAN's, and its conduction-band bottom 0.25 eV above r²SCAN's, whose gap is 0.37 eV with the supercell's settings. These values leave out spin–orbit coupling, which widens the ground state's gap by 0.03 eV. Unless it is said below, a deep level stays put while those edges move, so its depth changes by that edge's shift.", "The level (0/−1) is shallow: no deeper state of its hole was found by a search that began in PBEsol, and a hydrogen-like model with a calculated band mass of 0.089 free-electron masses binds it by under 0.01 eV.", "At a charge of −1, it has 2 As at 2.55 to 2.68 Å and 2 Ir at 2.56 Å, where As had 2 Ir at 2.45 Å and 2 As at 2.47 to 2.59 Å.", "With the Fermi level less than 0.44 eV below the conduction-band bottom its energy is below zero, so it would form until it had pushed the Fermi level back.", "The remaining notes are on the crystal's structure and ground state.", "In r²SCAN, a gap as narrow as this crystal's is often half the real one, or less."]}, "run_times": {"this_property": ["Our DFT code, r²SCAN single point (16 atoms, 3×3×3 k-mesh): 6 s on 4 vCPUs (AMD EPYC).", "Our DFT code, HSE06 single point (16 atoms, 4×4×4 k-mesh): 39 s on 16 vCPUs (AMD EPYC).", "Our DFT code, r²SCAN single point with band energies (16 atoms, 4×4×4 k-mesh, bands at 4 k-points): 13 s on 4 vCPUs (AMD EPYC).", "Our DFT code, r²SCAN DFPT permittivity and Born charges with their ground state (16 atoms, 3×3×3 k-mesh): 4.1 min on 16 vCPUs (AMD EPYC).", "Our DFT code, r²SCAN DFPT Γ-point phonons with their ground state (16 atoms, 3×3×3 k-mesh): 8.6 min on 16 vCPUs (AMD EPYC).", "pydefect, finite-size charge corrections, 7 runs: 2 s each on 4 vCPUs (Intel Xeon), summing to 14 s.", "Its runs, timed or not, include those on the perfect crystal, and any on an element, but not those behind its hull of competing phases."]}}